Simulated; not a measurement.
{"formula": "FeAl", "space_group": "P4/mmm", "property": "dilute substitutional solute", "of": {"solute": "Zn"}, "method": {"name": "r²SCAN supercell, relaxed in a fixed cell and corrected for its strain", "program": "dft", "known_error": "In pure non-magnetic metals, plain r²SCAN missed 22 measured heats of solution by 0.13 eV on average and up to 0.5, 32 changes of volume by 0.6 Å³ and up to 3.8, with transition metals' the worst, and 18 bindings with a vacancy by 0.07 eV and up to 0.2, and all three heats at saturation were 0.3 to 0.7 eV too high; no compound was checked; no magnet was checked in this functional."}, "notes": ["One atom of Zn took the place of one of Fe or Al in an antiferromagnetic supercell of 64 atoms that repeats every 10.2 Å, and the atoms were relaxed in the fixed cell. Each of two unlike sites was calculated.", "The remaining notes are on the crystal's structure and ground state.", "A real form can lie above another if it is made at high pressure or temperature. DFT can also misrank two forms, as r²SCAN puts rutile above anatase, and hcp Co above bcc.", "r²SCAN puts the magnetic metals Cr, Fe and Co too low in energy beside many of their compounds, so one that has been made can seem unstable, most of all where that element is among its competing phases.", "r²SCAN can give a metal moments that are too large, or that the real one lacks, and can choose the wrong order."], "values": {"replaces": "Fe", "heat_of_solution_from_its_element_eV": 0.25, "chemical_potential_of_the_replaced_atom_for_that_heat_from_its_element_eV": -0.19, "heat_of_solution_at_saturation_eV": 0.25, "change_of_volume_Å3_per_solute_atom": 2.6}, "structure": {"cell": {"a": 3.052, "c": 2.711}, "sites": [["Fe", "1a", 0, 0, 0], ["Al", "1d", 0.5, 0.5, 0.5]], "relaxed_in": "r²SCAN", "starting_structure": "a measured one from the Crystallography Open Database"}, "ground_state": {"method": "r²SCAN", "program": "dft", "energy_above_hull_meV_per_atom": 45, "magnetic_order": "antiferromagnetic"}, "notes_on_the_results": {"notes": ["Its heat of solution on Fe is 0.25 eV, counted from hcp Zn (space group P6_3/mmc). By these energies the host lies above a mixture of other phases, and so can't grow in equilibrium. The conditions that those would set stand in for its growth, with a chemical potential, counted from the element at 0 K, of −0.19 eV for Fe. The heat would be 0.45 eV on Al. None of the compounds of Zn that were calculated would form first in that growth, so the heat at saturation is the same. The higher the heat at saturation, the less dissolves. The host lies 45 meV per atom above its competing phases of other formulas, and is taken as level with them for the chemical potentials, which is a convention: setting them by the host and some of those phases could move a heat by many times that much.", "With the Zn on Fe, relaxing moves the nearest atoms: 8 Al by 0.04 Å outwards; 6 Fe by 0.01 Å outwards on average. The Zn stays on the site, and as nearest neighbours has 8 Al at 2.59 Å and 6 Fe at 2.77 to 3.05 Å. By the cell's stress and the host's bulk modulus, each atom of Zn would swell the crystal by 2.6 Å³, or 21% of a mean atom's volume. The Zn itself has next to no moment. The cell has a net moment of 2.14 μB.", "On Al the Zn would change the volume by +1.1 Å³, and has 8 Fe at 2.55 Å and 6 Al at 2.69 to 3.06 Å.", "No site between the atoms was calculated. Each cell was relaxed again after the Zn had been pushed 0.3 Å off its place, so that no symmetry could hold it. That gained no more than 0.02 eV. A lower form may still have been missed. Zero-point motion and the entropy of vibrations are left out.", "The remaining notes are on the crystal's structure and ground state.", "The crystal's relaxation began in space group Pm-3m with 2 atoms in the primitive cell, and didn't keep that symmetry.", "Another structure of this formula, one built by analogy with a form of FeGa, in space group R-3m, lies 34 meV per atom below the crystal."]}, "run_times": {"this_property": ["Choice of a supercell: 3 s on 16 vCPUs (AMD EPYC).", "r²SCAN single point (4 atoms, 3,072 k-points, spin-polarised): 9 s on 4 vCPUs (Intel Xeon 6975P-C).", "r²SCAN single point, 2 runs (4 atoms, 3,072 k-points, spin-polarised): 12 to 13 s each on 4 vCPUs (AMD EPYC).", "r²SCAN single point, 2 runs (64 atoms, 192 k-points, spin-polarised): 82 s to 2.1 min each on 16 vCPUs (AMD EPYC).", "r²SCAN relaxation in a fixed cell, 6 runs (64 atoms, 3×3×3 k-mesh, spin-polarised): from 37 s (4 steps) to 2.5 min (5 steps) on 16 vCPUs (AMD EPYC), summing to 7.6 min.", "Together these used 3.0 vCPU-hours.", "Its runs, timed or not, include those on the perfect crystal, but not any shared ones behind its elements' energies and its competing phases."]}}